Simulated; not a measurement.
{"formula": "NiBSe3", "space_group": "C2/m", "property": "spin–orbit splittings at the band edges", "method": {"name": "r²SCAN with spin–orbit coupling", "program": "dft", "known_error": "In our tests on 11 semiconductors with no atom heavier than tellurium, r²SCAN's split-off energies were typically 5% under the measured ones (in Carrier and Wei, arXiv:cond-mat/0403409), while its gaps are usually too narrow, and its spin splittings have had only one test against measurement (Sakano et al., arXiv:1205.3005)."}, "notes": ["The bands, and so the gap, were made self-consistent with spin–orbit coupling, with no atom moved."], "caution": "The crystal's structure or ground state is in some doubt; see the notes after the results.", "structure": {"cell": {"a": 5.802, "b": 10.04, "c": 6.479, "beta": 107.37}, "sites": [["Ni", "4g", 0, 0.1666, 0], ["B", "4i", 0.4543, 0, 0.8637], ["Se", "4i", 0.2383, 0, 0.2329], ["Se", "8j", 0.2473, 0.3298, 0.2311]], "relaxed_in": "r²SCAN+rVV10", "starting_structure": "a calculated one, made by putting other elements into a structure from the Materials Project or the Crystallography Open Database and relaxing it with the learned potential PET-OMat"}, "values": {"r²SCAN_gap_without_the_coupling_eV": 0.12, "r²SCAN_gap_with_the_coupling_eV": 0.0}, "ground_state": {"method": "r²SCAN+rVV10", "program": "dft", "energy_above_hull_meV_per_atom": 27, "magnetic_order": "none"}, "notes_on_the_results": {"notes": ["With the coupling any gap is under 0.05 eV in this functional, so there are no band edges to tell of.", "HSE06 with the coupling keeps a gap, of 0.26 eV.", "The remaining notes are on the crystal's structure and ground state.", "In r²SCAN+rVV10, a gap as narrow as this crystal's is often half the real one, or less."]}, "run_times": {"this_property": ["r²SCAN single point, 2 runs (10 atoms): 16 s (60 k-points) and 26 s (245 k-points) on 4 vCPUs (AMD EPYC).", "r²SCAN single point with band energies (10 atoms, 135 k-points, bands at 216 k-points): 14 s on 16 vCPUs (AMD EPYC).", "r²SCAN single point with band energies (10 atoms, 135 k-points, bands at 42 k-points): 23 s on 4 vCPUs (AMD EPYC).", "r²SCAN+SOC single point with band energies (10 atoms, 100 k-points, with a search for the band edges over many further k-points): 28 s on 16 vCPUs (AMD EPYC).", "Together these used 16 vCPU-minutes."]}}